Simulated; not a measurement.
{"formula": "C13H12N2O3", "space_group": "P-1", "property": "electric field gradients and quadrupole couplings", "method": {"name": "r²SCAN+rVV10", "program": "dft", "known_error": "In our tests on 74 crystals, 83 quadrupole couplings of various elements lay typically 10% from the measured ones, and within 25% four times in five, though small ones can be far off."}, "notes": ["The gradients are for atoms at rest. Vzz is the tensor's principal value of largest size. A coupling is the size of eQVzz/h, for the isotope's tabulated quadrupole moment Q (Stone, IAEA, INDC(NDS)-0833, 2021). A site's number counts its element's sites in the structure's order.", "Our tests had no ²H, and no ¹⁴N in a molecule. Where water or a CH₃, NH₃ or NH₄ group turns, a measured coupling is an average, and can be far smaller.", "The remaining notes are on the crystal's structure and ground state.", "In a crystal of molecules, the gap in r²SCAN+rVV10 was typically 35 to 45% narrower than by G₀W₀ in our tests."], "values": {"sites": {"C1": {"Vzz_1e21_V_per_m2": 2.44, "asymmetry": 0.5}, "C2": {"Vzz_1e21_V_per_m2": 3.09, "asymmetry": 0.73}, "C3": {"Vzz_1e21_V_per_m2": 2.46, "asymmetry": 0.15}, "C4": {"Vzz_1e21_V_per_m2": 3.76, "asymmetry": 0.13}, "C5": {"Vzz_1e21_V_per_m2": 2.91, "asymmetry": 0.1}, "C6": {"Vzz_1e21_V_per_m2": -2.45, "asymmetry": 0.47}, "C7": {"Vzz_1e21_V_per_m2": 2.28, "asymmetry": 0.22}, "C8": {"Vzz_1e21_V_per_m2": 2.05, "asymmetry": 0.33}, "C9": {"Vzz_1e21_V_per_m2": 2.62, "asymmetry": 0.22}, "C10": {"Vzz_1e21_V_per_m2": -3.21, "asymmetry": 0.34}, "C11": {"Vzz_1e21_V_per_m2": 4.57, "asymmetry": 0.06}, "C12": {"Vzz_1e21_V_per_m2": 3.68, "asymmetry": 0.71}, "C13": {"Vzz_1e21_V_per_m2": -2.33, "asymmetry": 0.69}, "H1": {"Vzz_1e21_V_per_m2": 2.92, "asymmetry": 0.06, "isotope": "2H", "quadrupole_coupling_size_MHz": 0.202, "highest_NQR_line_MHz": 0.154}, "H2": {"Vzz_1e21_V_per_m2": 2.78, "asymmetry": 0.07, "isotope": "2H", "quadrupole_coupling_size_MHz": 0.192, "highest_NQR_line_MHz": 0.147}, "H3": {"Vzz_1e21_V_per_m2": 2.9, "asymmetry": 0.06, "isotope": "2H", "quadrupole_coupling_size_MHz": 0.201, "highest_NQR_line_MHz": 0.154}, "H4": {"Vzz_1e21_V_per_m2": 2.66, "asymmetry": 0.08, "isotope": "2H", "quadrupole_coupling_size_MHz": 0.184, "highest_NQR_line_MHz": 0.142}, "H5": {"Vzz_1e21_V_per_m2": 2.91, "asymmetry": 0.06, "isotope": "2H", "quadrupole_coupling_size_MHz": 0.201, "highest_NQR_line_MHz": 0.154}, "H6": {"Vzz_1e21_V_per_m2": 2.94, "asymmetry": 0.08, "isotope": "2H", "quadrupole_coupling_size_MHz": 0.203, "highest_NQR_line_MHz": 0.157}, "H7": {"Vzz_1e21_V_per_m2": 2.89, "asymmetry": 0.08, "isotope": "2H", "quadrupole_coupling_size_MHz": 0.2, "highest_NQR_line_MHz": 0.154}, "H8": {"Vzz_1e21_V_per_m2": 2.87, "asymmetry": 0.04, "isotope": "2H", "quadrupole_coupling_size_MHz": 0.198, "highest_NQR_line_MHz": 0.151}, "H9": {"Vzz_1e21_V_per_m2": 2.91, "asymmetry": 0.06, "isotope": "2H", "quadrupole_coupling_size_MHz": 0.201, "highest_NQR_line_MHz": 0.154}, "H10": {"Vzz_1e21_V_per_m2": 2.75, "asymmetry": 0.1, "isotope": "2H", "quadrupole_coupling_size_MHz": 0.19, "highest_NQR_line_MHz": 0.147}, "H11": {"Vzz_1e21_V_per_m2": 2.67, "asymmetry": 0.07, "isotope": "2H", "quadrupole_coupling_size_MHz": 0.184, "highest_NQR_line_MHz": 0.142}, "H12": {"Vzz_1e21_V_per_m2": 2.6, "asymmetry": 0.23, "isotope": "2H", "quadrupole_coupling_size_MHz": 0.18, "highest_NQR_line_MHz": 0.145}, "O1": {"Vzz_1e21_V_per_m2": -13.6, "asymmetry": 0.34, "isotope": "17O", "quadrupole_coupling_size_MHz": 8.4, "highest_NQR_line_MHz": 2.47}, "O2": {"Vzz_1e21_V_per_m2": 17.4, "asymmetry": 0.73, "isotope": "17O", "quadrupole_coupling_size_MHz": 10.7, "highest_NQR_line_MHz": 2.97}, "O3": {"Vzz_1e21_V_per_m2": 16.7, "asymmetry": 0.69, "isotope": "17O", "quadrupole_coupling_size_MHz": 10.4, "highest_NQR_line_MHz": 2.89}, "N1": {"Vzz_1e21_V_per_m2": -7.99, "asymmetry": 0.02, "Vzz_axis": "at 57° to its shortest bond (to C)", "isotope": "14N", "quadrupole_coupling_size_MHz": 3.95, "highest_NQR_line_MHz": 2.98}, "N2": {"Vzz_1e21_V_per_m2": -7.33, "asymmetry": 0.45, "Vzz_axis": "at 89° to the line to its nearest atom, an H", "isotope": "14N", "quadrupole_coupling_size_MHz": 3.62, "highest_NQR_line_MHz": 3.12}}}, "structure": {"cell": {"a": 7.004, "b": 7.315, "c": 11.582, "alpha": 93.44, "beta": 94.71, "gamma": 114.69}, "sites": [["C", "2i", 0.0032, 0.1991, 0.1065], ["C", "2i", 0.0464, 0.3355, 0.8923], ["C", "2i", 0.1561, 0.774, 0.0796], ["C", "2i", 0.1759, 0.8407, 0.9694], ["C", "2i", 0.1943, 0.7829, 0.4042], ["C", "2i", 0.2007, 0.3069, 0.0687], ["C", "2i", 0.2074, 0.5987, 0.4029], ["C", "2i", 0.2397, 0.9086, 0.5072], ["C", "2i", 0.2712, 0.5408, 0.5062], ["C", "2i", 0.3021, 0.851, 0.6108], ["C", "2i", 0.3197, 0.1422, 0.7196], ["C", "2i", 0.3183, 0.6667, 0.6081], ["C", "2i", 0.4177, 0.3032, 0.2449], ["H", "2i", -0.0068, 0.1499, 0.1924], ["H", "2i", 0.0728, 0.3966, 0.809], ["H", "2i", 0.1525, 0.8352, 0.3248], ["H", "2i", 0.1551, 0.1081, 0.689], ["H", "2i", 0.1675, 0.4986, 0.3231], ["H", "2i", 0.2318, 0.0528, 0.5044], ["H", "2i", 0.2928, 0.8046, 0.1418], ["H", "2i", 0.3301, 0.9221, 0.9407], ["H", "2i", 0.2832, 0.3981, 0.5075], ["H", "2i", 0.3548, 0.2042, 0.8106], ["H", "2i", 0.4255, 0.251, 0.6671], ["H", "2i", 0.4735, 0.5536, 0.9003], ["O", "2i", 0.2812, 0.1965, 0.2999], ["O", "2i", 0.3522, 0.9623, 0.7158], ["O", "2i", 0.372, 0.6054, 0.713], ["N", "2i", 0.2219, 0.3755, 0.9638], ["N", "2i", 0.3928, 0.3564, 0.1361]], "relaxed_in": "r²SCAN+rVV10", "starting_structure": "a measured one from the Crystallography Open Database"}, "ground_state": {"method": "r²SCAN+rVV10", "program": "dft", "energy_above_hull_meV_per_atom": 219, "magnetic_order": "none"}, "notes_on_the_results": {"notes": ["By Löwdin's projections, N1's p orbital along the axis of Vzz holds 1.58 electrons, and the two across it 1.18 each on average; N2's p orbital along the axis of Vzz holds 1.60 electrons, and the two across it 1.24 each on average. These counts move charge from anions to cations, so they compare only between sites with like neighbours, and to about 0.03 electron. In our tests such counts followed large changes of a gradient, but not always those of about 10%.", "The remaining notes are on the crystal's structure and ground state.", "Its volume ends 7% smaller than in the measured structure from which it began. The calculation leaves out thermal and zero-point expansion."]}, "run_times": {"this_property": ["r²SCAN+rVV10 single point with electric field gradients (60 atoms, 80 k-points): 25 s on 16 vCPUs (Intel Xeon).", "r²SCAN+rVV10 single point (60 atoms, 80 k-points): 35 s on 16 vCPUs (AMD EPYC).", "Together these used 16 vCPU-minutes."]}}